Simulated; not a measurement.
{"formula": "OsS2", "space_group": "Pa-3", "property": "the gap and the moments in a hybrid functional", "method": {"name": "a hybrid functional, starting from the crystal as relaxed in r²SCAN", "program": "dft", "settings": {"hybrid": "B3LYP"}, "run_in": "B3LYP", "as_run": ["The DFT code calculated the crystal as relaxed in r²SCAN, with no atom moved, in B3LYP, which has 20% exact exchange at every range, with parameters fitted to molecules."], "in_general": "Bands and any moments are made self-consistent in the hybrid from the ground state's magnetic order, with atoms held and without spin–orbit coupling. The less a crystal screens, the more exact exchange it needs. In our tests against 125 nonmagnetic solids' measured gaps, HSE06 was mostly nearer where PBE0 gave under 5 eV, which averaged 0.5 too wide. PBE0 was nearer above. Beyond 6.5 eV both fell short. The DFT code gives the levels and the moments, and our own scripts find the band edges among them."}, "notes": ["The DFT code calculated the crystal as relaxed in r²SCAN, with no atom moved, in B3LYP, which has 20% exact exchange at every range, with parameters fitted to molecules."], "structure": {"cell": {"a": 5.638}, "sites": [["Os", "4a", 0, 0, 0], ["S", "8c", 0.385, 0.385, 0.385]], "relaxed_in": "r²SCAN", "starting_structure": "a measured one from the Crystallography Open Database"}, "values": {"band_gap_by_B3LYP_in_eV": 1.21}, "notes_on_the_results": {"notes": ["Band gap (B3LYP): 1.21 eV, indirect, from a point near k = (0.45, 0, 0) to Γ. The least direct gap is 1.61 eV, at Γ. r²SCAN's own gap is 0.15 eV, and its least direct gap is 0.44 eV. Here k is in the reciprocal axes of the conventional cell."]}, "run_times": {"this_calculation": ["B3LYP single point (12 atoms, 5×5×5 k-mesh): 35 s on 16 vCPUs (Intel Xeon).", "B3LYP single point with band energies, 2 runs (12 atoms, 5×5×5 k-mesh, bands at 3 k-points): 39 to 75 s each on 16 vCPUs (AMD EPYC).", "Together these used 40 vCPU-minutes."]}}